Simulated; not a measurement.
{"formula": "CuNb2O6", "space_group": "C2/m", "property": "refractive index and optical absorption", "method": {"name": "r²SCAN by independent particles, moved to HSE06's gap, without excitons, local fields, phonons or spin–orbit coupling", "program": "dft", "known_error": "We have no test on magnets, and in our tests on 54 other crystals with direct gaps over 1.2 eV, it missed the refractive index measured below the gap by 3% on average."}, "notes": ["The onsets share the error of HSE06's gap. In our tests on nine magnetic oxides of copper, HSE06's gap was always wider than the measured one, by 1.4 eV on average.", "The remaining notes are on the crystal's structure and ground state.", "r²SCAN can choose the wrong magnetic order, or give one to a crystal that really has none."], "caution": "Some of these results are doubtful; see the notes after them.", "structure": {"cell": {"a": 9.784, "b": 3.781, "c": 6.401, "beta": 113.32}, "sites": [["Cu", "2a", 0, 0, 0], ["Nb", "4i", 0.1846, 0, 0.6535], ["O", "4i", 0.0129, 0, 0.7147], ["O", "4i", 0.3044, 0, 0.4291], ["O", "4i", 0.3456, 0, 0.9144]], "relaxed_in": "r²SCAN", "starting_structure": "a calculated one from the Open Quantum Materials Database"}, "values": {"refractive_index_at_long_wavelengths": 2.09, "electronic_permittivity": 4.35, "refractive_index_at_589_nm": 2.13, "refractive_index_at_589_nm_by_polarisation": {"along b": 2.06, "at 4° from c": 2.1, "nearly perpendicular to the bc plane": 2.23}, "birefringence_at_long_wavelengths": 0.158, "birefringence_at_589_nm": 0.168, "abbe_number": 32, "onset_of_direct_absorption_at_1_per_μm_eV": 3.88, "onset_above_band_gap_eV": 0.31, "onset_of_direct_absorption_at_10_per_μm_eV": 4.37, "direct_absorption_at_589_nm_per_μm": 0, "efficiency_of_an_ideal_solar_cell_0.5_μm_thick_by_direct_absorption_percent": 0.1}, "ground_state": {"method": "r²SCAN", "program": "dft", "energy_above_hull_meV_per_atom": 53, "magnetic_order": "antiferromagnetic"}, "notes_on_the_results": {"notes": ["Every transition is moved up by 2.57 eV, which makes the least direct gap 3.83 eV, as in HSE06. The band gap in HSE06 is 3.56 eV, and without phonons nothing is absorbed between the two.", "The transition across r²SCAN's least direct gap is forbidden or nearly so: its Kane energy 2|p|²/m is under 0.01 eV. No transition at that point up to 3.0 eV higher has a mean Kane energy of 1 eV.", "Some polarisation reaches 1 per μm at 3.85 eV, and each has done so by 4.19 eV. But they don't all reach it at once until 4.39 eV.", "Up to 11 eV, the mean ε₂, smoothed, has peaks of 1.5 at 4.4 eV, 1.8 at 5.4 eV and 6.5 at 8.3 eV.", "The shift exceeds the gap that it corrects, so the strength of the absorption near the edge is uncertain. Where that absorption is strong, the index is uncertain too, even at long wavelengths. In a magnet one shift for all transitions is crude, and those within an ion's own shell, which colour many such crystals, are missing.", "The remaining notes are on the crystal's structure and ground state.", "Another structure of this formula, a measured one (COD 1006090) in space group P2_1/c, lies 50 meV per atom below the crystal.", "Without a U, the gap in r²SCAN of a compound with moments on an open d shell can be several times too narrow."]}, "run_times": {"this_property": ["HSE06 single point with band energies (18 atoms, 54 k-points, bands at 4 k-points, spin-polarised): 61 s on 16 vCPUs (AMD EPYC).", "r²SCAN single point with independent-particle optics, 2 runs (18 atoms, 200 k-points, spin-polarised): 25 s (1 k-point for the optics, 43 empty bands) and 9.3 min (70 empty bands) on 16 vCPUs (AMD EPYC).", "Together these used 2.9 vCPU-hours."]}}